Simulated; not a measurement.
{"formula": "Fe2MnGe", "space_group": "P4/mmm", "property": "magnetic moments under pressure", "method": {"name": "r²SCAN, from cells of slightly less and more volume with the shape and atoms relaxed, at 0 K", "program": "dft", "known_error": "In our tests of r²SCAN on three strongly magnetic metals, the net moment's fall with pressure was within 12% of the measured one in two of them, but three times too small in YFe₂, and in 29 crystals whose d ln m/d ln V was 1 or more, another meta-GGA found no magnetic order in half, and typically differed by a factor of two in the rest."}, "notes": ["The remaining notes are on the crystal's structure and ground state.", "r²SCAN puts the magnetic metals Cr, Fe and Co too low in energy beside many of their compounds, so one that has been made can seem unstable, most of all where that element is among its competing phases.", "r²SCAN can give a metal moments that are too large, or that the real one lacks, and can choose the wrong order."], "structure": {"cell": {"a": 3.604, "c": 3.781}, "sites": [["Fe", "2e", 0, 0.5, 0.5], ["Mn", "1a", 0, 0, 0], ["Ge", "1c", 0.5, 0.5, 0]], "relaxed_in": "r²SCAN", "starting_structure": "a calculated one from the Alexandria database"}, "values": {"log_moment_slope_with_log_volume": 0.74, "hydrostatic_bulk_modulus_GPa": 163}, "ground_state": {"method": "r²SCAN", "program": "dft", "energy_above_hull_meV_per_atom": 34, "magnetic_order": "ferromagnetic"}, "notes_on_the_results": {"notes": ["With 2% less and more volume (steps of 0.02 in ln V), and the shape and atoms relaxed, in the same magnetic order, the pressure changes by +3.46 and −3.04 GPa, which is a bulk modulus of 163 GPa. Each 1% of volume changes a by 0.30% and c by 0.39%.", "The integral of the spin density's size, which is 2.09 μB per atom, changes by −1.41% when squeezed and by +1.55% when stretched, so d ln m/d ln V is 0.74. The net moment changes by −0.082 and +0.097 μB per formula unit."]}, "run_times": {"this_property": ["r²SCAN relaxation in a fixed cell, 7 runs (4 atoms, 4,056 k-points, spin-polarised, 1 step): 10 to 13 s each on 16 vCPUs (AMD EPYC), summing to 78 s."]}}